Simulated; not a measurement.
{"formula": "Al2O3", "space_group": "Pna2_1", "property": "point defect", "of": {"defect": "interstitial O"}, "method": {"name": "r²SCAN supercell at one k-point, searched from several starting structures in PBEsol, corrected for its size, and set against HSE06's band edges", "program": "VASP 6.6.1, with our DFT code for the band edges and the permittivity, and pydefect 0.10.1 for the correction", "known_error": "This sort of defect wasn't checked systematically, but donors' levels deeper than 0.1 eV were 0.4 eV from measured ones on average, and anion vacancies' 0.6 eV; formation energies were 0.5 eV off for Schottky and Frenkel pairs, nearly all in halides, and a like calculation of neutral oxygen vacancies was 0.8 eV off."}, "notes": ["Charges from 0 to −2 were calculated, in a supercell of 80 atoms whose images lie 9.6 Å apart. There, at one mean-value k-point, away from Γ, VASP relaxed eleven defect structures with PBEsol, and then, with r²SCAN, the best at each charge that the defect held. A relaxation stops, often at its first step in the second functional, once it is predicted to gain under 4 meV more in the first or 8 meV in the second, and that gain is counted. One that runs out of steps may have up to 50 meV left. The size correction (after Kumagai and Oba) uses a static permittivity of 11.0 to 11.5 by axis.", "Each charge's spin was chosen in PBEsol, at a k-point that splits degenerate levels, so a higher one may be the true one. Only its likeliest places were calculated, so a lower one may have been missed. Only the nearest neighbours are listed, so longer bonds may be left out. HSE06 often makes so wide a gap too narrow, by a few tenths of an eV or, in the widest, by over 2 eV, so levels may lie further from one edge or both than is given, and one just inside the true gap may be missed. The edges' error also passes into the formation energies of charged states, and of those with a shallow or localised carrier.", "The remaining notes are on the crystal's structure and ground state.", "A real form can lie above another if it is made at high pressure or temperature. DFT can also misrank two forms, as r²SCAN puts rutile above anatase, and hcp Co above bcc.", "The gap in r²SCAN is typically 20 to 30% too narrow, by our tests."], "structure": {"cell": {"a": 4.837, "b": 8.312, "c": 8.937}, "sites": [["Al", "4a", 0.1732, 0.0305, 0], ["Al", "4a", 0.1837, 0.66, 0.0098], ["Al", "4a", 0.1861, 0.346, 0.7881], ["Al", "4a", 0.177, 0.3476, 0.2007], ["O", "4a", 0.0204, 0.8243, 0.1288], ["O", "4a", 0.0216, 0.4881, 0.6353], ["O", "4a", 0.0186, 0.1685, 0.1411], ["O", "4a", 0.1567, 0.6686, 0.3742], ["O", "4a", 0.157, 0.999, 0.4054], ["O", "4a", 0.1567, 0.3388, 0.3997]], "relaxed_in": "r²SCAN", "starting_structure": "a measured one from the Crystallography Open Database"}, "values": {"host_band_gap_eV": 7.0, "stable_charges": [0, -2], "further_charges_may_be_stable": true, "transition_levels": [{"charges": "0/-2", "above_valence_band_eV": 3.45, "below_conduction_band_eV": 3.55}], "formation_energy_with_fermi_level_at_valence_band_top_eV": {"0": 3.8, "-1": 7.72, "-2": 10.69}, "formation_energy_with_fermi_level_in_mid_gap_eV": 3.7, "growth_for_these_energies": {"favours_the_defect": "most", "chemical_potentials_from_elements_at_0_K_eV": {"O": -1.1}, "in_equilibrium_with": ["O₂ gas at 1000 K and 1 bar"]}, "opposite_growth": {"chemical_potentials_from_elements_at_0_K_eV": {"O": -5.47}, "in_equilibrium_with": ["elemental Al"], "adds_to_formation_energy_eV": 4.37}, "capture_of_a_carrier": {"charge_before": -1, "captures": "hole", "zero_phonon_line_eV": 3.92, "relaxation_energy_eV": 2.68, "mean_phonon_energy_meV": 45, "huang_rhys_factor": 59.4, "classical_barrier_to_nonradiative_capture_eV": 0.14, "emission_peak_if_radiative_eV": 1.24, "emission_width_at_300_K_eV": 0.98}}, "ground_state": {"method": "r²SCAN", "program": "our DFT code", "energy_above_hull_meV_per_atom": 25, "magnetic_order": "none"}, "notes_on_the_results": {"notes": ["Aligned by the mean electrostatic potential, HSE06's valence-band top lies 0.92 eV below r²SCAN's, and its conduction-band bottom 0.08 eV above r²SCAN's, whose gap is 6.00 eV with the supercell's settings. Unless it is said below, a deep level stays put while those edges move, so its depth changes by that edge's shift.", "The level (0/−2) takes more than one electron at once (negative U), and there the charge −1 lies 0.47 eV higher.", "At a charge of −2, it has 4 Al at 1.85 to 1.97 Å and 1 O at 2.23 Å, and one O atom has moved 0.8 Å away from it. At a charge of 0, it has 1 O at 1.43 Å.", "From its element at 0 K, whatever else that would form, it costs 1.10 eV less.", "At a charge of −1 the defect can capture a hole from the valence-band top, which frees 3.92 eV. The atoms then move, by 3.2 amu^½ Å in mass-weighted distance, and give 2.68 eV to phonons, so the emission peaks at 1.24 eV. Of that relaxation, 0.47 eV is the correction for the cell's size, mostly for the ions' polarisation beyond it. The motion and its forces are only those within the cell. By the forces that set off that motion, the phonons' mean energy is 45 meV, and so the Huang–Rhys factor is 59. That makes the band 0.82 eV wide at half its height in the cold, and 0.98 eV at 300 K. The two states' parabolas cross 0.14 eV up, which is the classical barrier to capture without light. Any error in HSE06's gap passes into these energies. This capture is at the level (0/−1), 3.92 eV above the valence-band top and 3.08 eV below the conduction-band bottom. That isn't among the levels above, since the state at a charge of −1 misses being stable by 0.47 eV where it comes nearest. In that state, with one unpaired electron and 84% of the atoms' spin on two O, it has 3 Al at 1.89 to 1.97 Å and 2 O at 1.92 to 2.13 Å. Stiff modes rule the phonons' mean energy, so the Huang–Rhys factor is a lower bound. The hole is taken from its band's edge, though by this method it first traps itself in this crystal, by 1.28 eV, which would lower the zero-phonon line by as much. In our tests in GaN, this method's emission peaks were 0.15 to 0.9 eV too low.", "No run was made at a positive charge, since the search stops where PBEsol shows no level of the defect's own for more holes, so such a state isn't ruled out.", "O₂ is taken as no richer than at 1000 K and 1 bar, and all else is at 0 K. With the Fermi level less than 1.65 eV below the conduction-band bottom its energy is below zero, so it would form until it had pushed the Fermi level back.", "The remaining notes are on the crystal's structure and ground state.", "The crystal lies 25 meV per atom above another structure of this formula, a measured one (COD 2300448) in space group R-3c."]}, "run_times": {"this_property": ["Our DFT code, r²SCAN single point (40 atoms, 24 k-points): 17 s on 4 vCPUs (AMD EPYC).", "Our DFT code, HSE06 single point (40 atoms, 16 k-points): 67 s on 16 vCPUs (AMD EPYC).", "Our DFT code, r²SCAN single point with band energies (40 atoms, 54 k-points, bands at 4 k-points): 10 s on 16 vCPUs (AMD EPYC).", "Our DFT code, r²SCAN DFPT Γ-point phonons, permittivity and Born charges with their ground state (40 atoms, 24 k-points, further k-points of its own for the field's response): 94 s on 16 vCPUs (AMD EPYC).", "pydefect, finite-size charge corrections, 8 runs: 1 to 2 s each on 4 vCPUs (Intel Xeon), summing to 15 s.", "Its runs, timed or not, include those on the perfect crystal, and any on an element, but not those behind its hull of competing phases."]}}